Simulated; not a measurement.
{"formula": "GeSb4Te4", "space_group": "P-3m1", "property": "surface energy and work function", "of": {"face": "(1 0 -1 1)", "termination": "Te, with Sb at 0.86 Å and Te at 1.65 Å beneath it as cut"}, "method": {"name": "r²SCAN+rVV10 on a slab", "program": "dft", "known_error": "In our r²SCAN tests, work functions were 0.2 eV too low on average and up to 0.7 (37 faces of 16 crystals), and five elements' mean surface energies within 21% of measurement; compounds' are untested."}, "notes": ["The surface stress is rough: in our test on one face of a metal, it went from 0.8 to 1.9 N/m with the mesh and the thickness.", "Layers, chains or molecules can stay where the learned potential left them, with forces under the limit, so the outer atoms' moves are unsure.", "The cut isn't flat, but goes round some atoms.", "The cut breaks 5.2 Sb–Te (3.00 to 3.17 Å), 2.6 Ge–Te (2.98 Å) and 1.3 Sb–Sb (2.91 Å) bonds per nm², besides 5.2 Sb–Te (3.61 Å) contacts, for the two new faces together.", "The slab is bare and stoichiometric. A learned potential (PET-OMat) chose its cut and starting positions, from which r²SCAN+rVV10 relaxed it. A reconstruction may have been missed, and no other thickness was tried.", "The values leave out spin–orbit coupling."], "caution": "The crystal's structure or ground state is in some doubt; see the notes after the results.", "structure": {"cell": {"a": 4.278, "c": 17.508}, "sites": [["Ge", "1a", 0, 0, 0], ["Sb", "2d", "1/3", "2/3", 0.2088], ["Sb", "2d", "1/3", "2/3", 0.5439], ["Te", "2c", 0, 0, 0.306], ["Te", "2d", "1/3", "2/3", 0.9049]], "relaxed_in": "r²SCAN+rVV10", "starting_structure": "a calculated one from the Materials Project", "slab": {"atoms": 27, "thickness_A": 10.9, "surface_cell": {"a": 4.28, "b": 18.02, "gamma": 83.2}}}, "values": {"surface_energy_J_per_m2": 0.47, "work_function_eV": 4.48, "tensile_surface_stress_averaged_over_directions_N_per_m": 0.5, "outer_atoms_move_out_from_slab_middle_A": {"Te": 0.17}}, "ground_state": {"method": "r²SCAN+rVV10", "program": "dft", "energy_above_hull_meV_per_atom": 23, "magnetic_order": "none"}, "notes_on_the_results": {"notes": ["The remaining notes are on the crystal's structure and ground state.", "The ground state's bands, in r²SCAN+rVV10, touch or overlap only slightly, and that functional can close a real gap."]}, "run_times": {"this_property": ["The learned potential PET-OMat, first guess at the structure, which DFT may not use (9 atoms): 15 s on 4 vCPUs (AMD EPYC).", "The learned potential PET-OMat, screening and relaxations of candidate slabs, 3 runs (at most 112 atoms): from 51 s (1 face) to 3.7 min (14 faces) on 16 vCPUs, summing to 6.7 min.", "r²SCAN+rVV10 relaxation in a fixed cell (9 atoms, 81 k-points, cell with vacuum, 6 steps): 48 s on 4 vCPUs (Intel Xeon Platinum 8488C).", "r²SCAN+rVV10 relaxation in a fixed cell, 2 runs (cell with vacuum): 69 s (27 atoms, 18 k-points, 8 steps) and 2.4 min (54 atoms, 15 k-points, 7 steps) on 16 vCPUs.", "r²SCAN+rVV10 single point, 2 runs (9 atoms): 18 s (169 k-points, cell with vacuum) and 31 s (676 k-points) on 4 vCPUs (Intel Xeon 6975P-C).", "r²SCAN+rVV10 single point, 4 runs: from 60 s (9 atoms, 702 k-points) to 86 s (54 atoms, 28 k-points, cell with vacuum) on 16 vCPUs, summing to 4.7 min.", "r²SCAN+rVV10 single point with band energies (9 atoms, 169 k-points, bands at 16 k-points, cell with vacuum): 16 s on 4 vCPUs (Intel Xeon 6975P-C).", "Together these used 4.1 vCPU-hours.", "These runs were for 3 cuts of its faces together."]}}